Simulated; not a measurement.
{"what": "Modifying a surface, as before an etch: added H, on bare CoSi₂(111), ending in a Si–Co–Si trilayer", "coverage": "18 H atoms in the cell, which is 16.4 per nm², or 2 for each (1×1) cell of the unreconstructed face", "series": "The coverage changes, through 1, 4, 9, 14, 18 and 27 in the cell.", "method": "Plane-wave PAW DFT in our DFT code, with a smooth cutoff centred on 570 eV, a shifted 3×3 mesh, a dipole correction, and Gaussian smearing of 0.2 eV, extrapolated to zero. Slabs and gases were relaxed in r²SCAN+rVV10. RPBE and rev-vdW-DF2 are single points on the r²SCAN+rVV10 structures and lattice, and of those only rev-vdW-DF2 has dispersion. The cell keeps the untreated lattice, so a modified layer can be strained. Energies have no zero-point, thermal or spin–orbit terms, and none is a barrier. Each slab's energy had a search for lower electronic states, spin-polarised ones included. Each gas is the lowest of a few shapes, in each functional's own lowest spin, which needn't be the measured ground state.", "starting_surface": "Co₂₇Si₅₄, over 109.8 Å². The slab was cut from the bulk crystal, with 3 Si–Co–Si trilayers. The lowest is held at the bulk's places.", "search": "Basin hopping with short anneals, on the learned potentials PET-MAD-XS and PET-MAD-S (1.6), which have no spin, tried 32,917 structures, with the added atoms on the surface, in its bonds and beneath it. The lowest structures at a neighbouring coverage (after a further search) and with other added elements were also tried here, first on a learned potential. The surface's own atoms could move, but none was added or lost. A structure didn't count if a molecule had come off (but for a hydride that hydrogen bonds hold), if two like added atoms had bonded, if one lay among the held atoms, or if it stood over 6 Å above the starting top. DFT calculated 18 of them and relaxed 8, with PET-MAD-S choosing the optimiser's steps. DFT ranked them without spin, apart from the few that had a search for lower states. The lowest in this cell needn't be the real surface's form, nor one that it can reach.", "known_errors": "This surface's values haven't been checked against measurements. On elemental metals, r²SCAN+rVV10 overbound 14 measured adatoms by a mean 12% of their bonds (0.41 eV), and RPBE erred by 5%. Against nine measured enthalpies of reactions among main-group gases, the bare electronic energies were off by a mean 2% (0.16 eV) in r²SCAN+rVV10, 8% in RPBE, 5% in rev-vdW-DF2 and 2% in HSE06. Against four of tungsten's fluorides, which also lack spin–orbit coupling, r²SCAN+rVV10 overbound by a mean 7% (0.9 eV). Removal energies haven't been checked against measurements, and aren't etch rates. They can jump by several eV between coverages, with how well the hole heals. Of about 1,600 whose remaining atoms another calculation also reached, a fifth were over 10% lower with the rest in its lowest known form. RPBE's removal energies can be far below the others'. In one test each on Si, TiN and HfO₂, relaxing the slabs in RPBE at its own volume raised them by 1, 5 and 19% (up to 0.65 eV), which closed under a fifth of that difference. A second search, twice as hard and from another seed, ended over 0.05 eV a cell above or below the first in 3 of 78 plain overlayers, and in 33 of 76 rebuilt layers. Those 33 differed by a median 3% of the mean reaction energy (0.04 eV), and four by over 10%. On the same structures and one k-point, VASP differed from our DFT code by a mean 0.7% in both 173 reaction energies (0.01 eV) and 100 removal energies (0.03 eV). ", "lowest_structure_in_r²SCAN+rVV10": "The added atoms lie on the surface, and break none of its back bonds.", "reaction_energies_eV (negative is downhill)": [{"reaction": "1/2 H₂(g) → H(surface)", "mean_from_the_starting_surface": {"r²SCAN+rVV10": -0.34, "RPBE": -0.12, "rev-vdW-DF2": -0.22}, "methods_on_its_sign": "they agree", "mean_from_14_to_18_in_the_cell": {"r²SCAN+rVV10": -0.01, "RPBE": 0.19, "rev-vdW-DF2": 0.09}}, {"reaction": "H(g) → H(surface)", "mean_from_the_starting_surface": {"r²SCAN+rVV10": -2.68, "RPBE": -2.4, "rev-vdW-DF2": -2.65}, "methods_on_its_sign": "they agree"}], "taking_off_an_atom": {"about": "The energy to take one atom of the surface into the gas, alone or with ligands from within 5 Å. PET-MAD-S ranked up to 12 unlike atoms that have enough within that reach, mostly with only their own and the nearest others, and DFT relaxed what the easiest of those left behind. That had no further search, so each value is an upper bound on its reaction's energy in this cell. A lone atom was taken from a modified site. Bonds and moves are net changes, since a like atom can drop into the hole. Only these products were tried.", "from_this_surface": [{"leaves_as": "CoH(g)", "its_unpaired_electrons_in_r²SCAN+rVV10": 2, "energy_eV": {"r²SCAN+rVV10": 5.41, "RPBE": 4.72, "rev-vdW-DF2": 5.69}, "methods_on_the_sign": "they agree", "bonds_cut": {"Co–Si": 7}, "its_ligands": "It had 1 of its 1 ligand already.", "atoms_tried": 9, "largest_move_of_the_rest_Å": 0.98}, {"leaves_as": "SiH₄(g)", "its_unpaired_electrons_in_r²SCAN+rVV10": 0, "energy_eV": {"r²SCAN+rVV10": 2.3, "RPBE": 0.78, "rev-vdW-DF2": 1.65}, "methods_on_the_sign": "they agree", "bonds_cut": {"Co–Si": 3, "Co–H": 3, "Si–H": 1}, "its_ligands": "It had 1 of its 4 ligands, and took 3 from other atoms.", "atoms_tried": 12, "largest_move_of_the_rest_Å": 0.52}], "from_the_starting_surface": [{"leaves_as": "Co(g)", "its_unpaired_electrons_in_r²SCAN+rVV10": 3, "energy_eV": {"r²SCAN+rVV10": 6.18, "RPBE": 5.77, "rev-vdW-DF2": 6.63}, "methods_on_the_sign": "they agree", "bonds_cut": {"Co–Si": 7}, "atoms_tried": 1, "largest_move_of_the_rest_Å": 0.15}]}, "the_modified_layer": {"about": "All in r²SCAN+rVV10, as means over each group. For the surface's own atoms, two numbers are the values before and after the modification. Bonds are judged by distance. A back bond joins two of the starting surface's atoms, other than H and terminal groups, and counts as broken once it's 25% longer or another atom has gone into it. ICOHP (more negative for a stronger covalent bond, and not a bond energy) and the bond order ICOBI come from our DFT code's own, still provisional projection, and compare only between bonds of the same elements. Bader's charges are left out where their basins are in doubt. Löwdin's depend on the projection, and show only trends.", "added_atoms": [{"atoms": "9 H, bonded to 1 Co and 1 Si", "height_over_those_Å": 1.14, "Bader_charge_e": -0.48, "Löwdin_charge_e": -0.08, "H–Co": {"length_Å": 1.583, "ICOHP_eV": -1.59, "ICOBI": 0.23}, "H–Si": {"length_Å": 1.673, "range_Å": [1.64, 1.7], "ICOHP_eV": -3.94, "ICOBI": 0.49}}, {"atoms": "6 H, bonded to 1 Si", "height_over_those_Å": 1.49, "Bader_charge_e": -0.66, "Löwdin_charge_e": -0.08, "H–Si": {"length_Å": 1.495, "ICOHP_eV": -5.83, "ICOBI": 0.85}}, {"atoms": "3 H, bonded to 1 Co", "height_over_those_Å": 1.36, "Bader_charge_e": -0.23, "Löwdin_charge_e": -0.06, "H–Co": {"length_Å": 1.486, "ICOHP_eV": -2.28, "ICOBI": 0.35}}], "lowest_and_highest_added_atom_over_the_starting_top_Å": [0.69, 1.67], "mean_distance_to_the_nearest_like_added_atom_Å": {"H": 2.14}, "the_surface's_atoms": [{"atoms": "6 Co, bonded to 1 H of the added atoms", "rise_Å": -0.07, "Bader_charge_e": [-1.02, -1.08], "change_of_Löwdin_charge_e": -0.01, "back_bonds_an_atom": {"before": 7.0, "kept": 7.0}, "kept_back_bonds": {"to": "Si", "length_Å": [2.287, 2.282], "ICOHP_eV": [-2.06, -1.96], "ICOBI": [0.352, 0.316]}}, {"atoms": "3 Co, bonded to 2 H of the added atoms", "rise_Å": 0.2, "Bader_charge_e": [-1.03, -0.72], "change_of_Löwdin_charge_e": 0.05, "back_bonds_an_atom": {"before": 7.0, "kept": 7.0}, "kept_back_bonds": {"to": "Si", "length_Å": [2.287, 2.344], "ICOHP_eV": [-2.06, -1.69], "ICOBI": [0.352, 0.282]}}, {"atoms": "6 Si, bonded to 1 H of the added atoms", "rise_Å": 0.07, "Bader_charge_e": [0.41, 1.23], "change_of_Löwdin_charge_e": 0.21, "back_bonds_an_atom": {"before": 3.0, "kept": 3.0}, "kept_back_bonds": {"to": "Co", "length_Å": [2.264, 2.3], "ICOHP_eV": [-2.43, -2.05], "ICOBI": [0.438, 0.353]}}, {"atoms": "3 Si, bonded to 3 H of the added atoms", "rise_Å": -0.12, "Bader_charge_e": [0.41, 1.73], "change_of_Löwdin_charge_e": 0.3, "back_bonds_an_atom": {"before": 3.0, "kept": 3.0}, "kept_back_bonds": {"to": "Co", "length_Å": [2.264, 2.201], "ICOHP_eV": [-2.43, -1.94], "ICOBI": [0.438, 0.282]}}], "broken_back_bonds_in_the_cell": 0}, "levels_eV": {"work_function_before_and_after": {"r²SCAN+rVV10": [5.33, 4.65], "RPBE": [5.05, 4.48], "rev-vdW-DF2": [5.3, 4.73]}, "its_change": {"r²SCAN+rVV10": -0.68, "RPBE": -0.57, "rev-vdW-DF2": -0.57}}, "other_structures": {"others_that_r²SCAN+rVV10_relaxed_to_within_0.01_to_0.2_eV_a_cell": 5, "some_with_other_sites_or_bonds (which needn't be the next lowest)": [{"r²SCAN+rVV10_energy_above_this_one_eV_a_cell": 0.02, "added_atoms": "7 H bonded to 1 Si; 6 H bonded to 1 Co and 1 Si; 5 H bonded to 1 Co. Broken bonds of the surface's own: 0."}, {"r²SCAN+rVV10_energy_above_this_one_eV_a_cell": 0.06, "added_atoms": "7 H bonded to 1 Co and 1 Si; 7 H bonded to 1 Si; 4 H bonded to 1 Co. Broken bonds of the surface's own: 0."}, {"r²SCAN+rVV10_energy_above_this_one_eV_a_cell": 0.97, "added_atoms": "8 H bonded to 1 Si; 6 H bonded to 1 Co; 3 H bonded to 1 Co and 1 Si; 1 H bonded to 1 Co, with at least one of those over 0.6 Å above it. Broken bonds of the surface's own: 0."}]}, "structure": {"about": "Relaxed in r²SCAN+rVV10, in Cartesian Å, and without its 36 deepest atoms.", "cell": [[11.259, 0.0, 0.0], [-5.629, 9.75, 0.0], [0.0, 0.0, 27.0]], "added": ["H 1.99 5.23 11.26", "H -2.08 5.40 11.19", "H 7.49 2.32 11.15", "H 0.17 2.07 11.12", "H -3.75 8.72 11.08", "H 3.92 2.05 11.08", "H 3.54 7.40 10.46", "H 4.41 5.85 10.43", "H -0.10 7.37 10.43", "H 2.75 9.62 10.40", "H 0.97 9.58 10.39", "H 6.90 6.14 10.36", "H -1.57 3.19 10.34", "H 5.07 9.43 10.33", "H 5.68 3.93 10.33", "H 0.10 5.59 10.30", "H -1.34 9.41 10.29", "H 2.22 3.09 10.28"], "others": ["Si 1.89 5.31 9.76", "Si -1.95 5.37 9.70", "Si 7.52 2.26 9.66", "Si 0.03 2.18 9.63", "Si 3.76 2.16 9.60", "Si -3.75 8.69 9.59", "Si 3.80 8.72 9.48", "Si 5.67 5.39 9.47", "Si -0.06 8.69 9.44", "Co 3.76 6.52 9.17", "Co -0.01 6.47 9.12", "Co 7.50 0.01 9.11", "Co 7.47 6.48 8.90", "Co -1.82 3.26 8.87", "Co 5.64 3.31 8.87", "Co 11.22 0.00 8.86", "Co 1.89 3.25 8.84", "Co -1.85 9.73 8.82", "Si 1.88 7.54 8.19", "Si 1.87 1.06 8.17", "Si -1.92 7.51 8.14", "Si 0.04 4.35 8.12", "Si 5.66 1.16 8.12", "Si 3.74 4.37 8.11", "Si 5.64 7.59 8.10", "Si 9.35 1.13 8.10", "Si 7.58 4.31 8.08", "Si -0.01 6.50 6.68", "Si 7.50 0.00 6.67", "Si 3.76 6.51 6.66", "Si -3.75 6.50 6.60", "Si 5.63 3.25 6.58", "Si 0.00 0.01 6.58", "Si -1.87 3.25 6.57", "Si 3.75 0.00 6.56", "Si 1.88 3.26 6.54", "Co 1.88 7.58 5.92", "Co -1.86 7.57 5.85", "Co 5.62 7.58 5.85", "Co 5.65 1.08 5.85", "Co 3.76 4.37 5.84", "Co 9.35 1.07 5.84", "Co 0.00 4.37 5.84", "Co 1.88 1.09 5.83", "Co 7.50 4.33 5.82"]}, "run_times": ["r²SCAN+rVV10 relaxation of the starting surface in our DFT code, with other functionals' single points (81 atoms): 1,165 s on 16 vCPUs (AMD EPYC).", "r²SCAN+rVV10 relaxations of a gas in our DFT code, with other functionals' single points, 5 runs (1 to 5 atoms): 29 to 2,031 s each on 8 vCPUs (AMD EPYC).", "relaxations with the treatment undone, on the learned potential PET-MAD-S (1.6): 31 s on 32 vCPUs (AMD EPYC).", "r²SCAN+rVV10 relaxations of the surfaces that products leave behind, in our DFT code, with other functionals' single points, 2 runs (80 to 97 atoms): 651 to 2,007 s each on 32 vCPUs (Intel Xeon).", "basin hopping on the learned potentials PET-MAD-XS and PET-MAD-S (1.6), 3 runs (99 atoms): 2,485 to 3,126 s each on 16 vCPUs (AMD EPYC, Intel Xeon).", "r²SCAN+rVV10 relaxations of a coverage's candidates in our DFT code, with other functionals' single points, 2 runs (99 atoms): 1,238 to 3,074 s each on 32 vCPUs (Intel Xeon, Intel Xeon 6975P-C).", "relaxations with a learned potential, and not DFT (99 atoms): 4 s on one shared H100.", "a look for atoms to remove, on the learned potential PET-MAD-S (1.6): 44 s on 32 vCPUs (AMD EPYC 9755)."]}